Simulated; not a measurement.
{"formula": "Na2HfI6", "space_group": "R-3", "property": "band gap", "method": {"name": "HSE06, without phonons or spin–orbit coupling, but for the values that name the coupling", "program": "dft", "known_error": "In our tests on 150 semiconductors to which it gave 1 to 4 eV, HSE06 missed the measured gap by 0.3 eV on average, and was up to about 1 eV too narrow in ionic ones."}, "notes": ["The change that spin–orbit coupling makes to the gap is from HSE06 made self-consistent with it.", "In our tests on 16 gaps under 4 eV, HSE06 with the coupling was 0.2 eV narrower than measured on average, and it can be 1 eV narrower in an ionic crystal.", "Coordinates of k are in the reciprocal axes of the conventional cell."], "values": {"band_gap_eV": 3.09, "gap_type": "indirect", "valence_top_at": "Γ", "conduction_bottom_at": "zone-boundary point k = (0.5, 0, 0.5)", "least_direct_gap_eV": 3.12, "least_direct_gap_at": "Γ", "band_gap_with_spin_orbit_eV": 2.73, "least_direct_gap_with_spin_orbit_eV": 2.77}, "structure": {"cell": {"a": 7.594, "c": 20.243}, "sites": [["Na", "6c", 0, 0, 0.3275], ["Hf", "3a", 0, 0, 0], ["I", "18f", 0.0124, 0.3091, 0.0837]], "relaxed_in": "r²SCAN+rVV10", "starting_structure": "a calculated one, made by putting other elements into a structure from the Materials Project or the Crystallography Open Database and relaxing it with the learned potential PET-OMat"}, "ground_state": {"method": "r²SCAN+rVV10", "program": "dft", "energy_above_hull_meV_per_atom": 0, "band_gap_eV": 2.48, "band_gap_with_spin_orbit_eV": 2.15, "magnetic_order": "none"}, "run_times": {"this_property": ["HSE06 single point with band energies, 2 runs (9 atoms): 11 s (16 k-points, bands at 1 k-point) and 28 s (3×3×3 k-mesh, bands at 3 k-points) on 16 vCPUs.", "HSE06+SOC single point with band energies (9 atoms, 16 k-points, bands at 1 k-point): 58 s on 32 vCPUs (Intel Xeon).", "Together these used 41 vCPU-minutes."]}}